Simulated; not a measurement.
{"layers_of": "NH2", "formula": "H2N", "series": "Only the coverage changes.", "face": "CoAl(110)", "about": "Part of a network of reactions for the thermal atomic layer deposition of CoAl on itself. The slab was cut from the crystal at rev-vdW-DF2's lattice (a = 2.839 Å), and is 6.2 Å thick, with its lowest 50% of atoms held and Al and Co outermost. It's the face that NiAl and RhAl have lowest in rev-vdW-DF2, and its surface energy is 5% above that of CoAl's own lowest, (210), at the middle of the film's range of chemical potentials. In rev-vdW-DF2's tests of this slab with Cl, CO and an adatom, a finer k-mesh than the energies' moved an energy of adsorption by up to 0.02 eV (0.8%), a wider cell (where the site was the same) by 0.006 eV (0.3%), and more held layers by 0.04 eV (1.9%), where the percentages are of those energies' mean size. The clean slab has no moment in rev-vdW-DF2, but r²SCAN+rVV10 has a magnetic state that is 41 meV an atom lower, which isn't used.", "method": "Plane-wave PAW DFT in our DFT code. rev-vdW-DF2 made the structures and vibrations, from starts that learned potentials proposed, and r²SCAN+rVV10, optB88-vdW and RPBE are single points on those structures. optB88-vdW is close kin to rev-vdW-DF2, so their agreement shows little. RPBE has no dispersion, so it binds large fragments too weakly, to the slab and to each other. A star marks what is adsorbed. Energies are electronic, with no zero-point energy unless they say so. PET-MAD ran with D3 dispersion. The slab is Al32Co32, with its lowest 32 atoms held, in a cell of 0.91 nm² by 22.5 Å, with a dipole correction. Its k-mesh is 2×2 shifted for structures and 3×3 shifted for energies, which are extrapolated from a Gaussian smearing of 0.2 eV. Each energy had a search for lower electronic states. rev-vdW-DF2's also tested for a magnet, and the other methods have spin only where it found one. Each layer is the lowest that was found with every copy whole and touching the slab, and with no atom of the slab over about 1.8 Å from its site. It has to repeat with the cell, so an order that doesn't fit is missed. Copies may not come within bonding distance, of about 1.25 single bonds, except by metal, Si or B atoms, or as bare P. Nothing here tests a layer against breaking up, or against a compound of the film.", "known_errors": ["Against 9 binding energies of H, O and small molecules on Ru, Rh and Ir, derived from measurements, the mean absolute error was 0.33 eV (29% of the mean size) in rev-vdW-DF2, 0.49 (43%) in r²SCAN+rVV10, 0.33 (29%) in optB88-vdW and 0.29 (25%) in RPBE. In rev-vdW-DF2, all of them were too strong. RPBE's error is mostly that of NH₃ and two alkanes, which it binds too weakly or not at all. In rev-vdW-DF2, 7 differences between them of over 0.2 eV (0.61 on average) were 25% off, and 100% had the right sign. So rev-vdW-DF2 missed our pass mark (0.2 eV and 25%, with differences under 50% off and 85% right in sign). Trends between faces are barely tested. No measured case had a halogen, a precursor or a large ligand, or was on Mo or a compound.", "Against the 7 densest layers seen in vacuum on Ru and Rh, the mean absolute error was 0.10 of a layer (17% of the mean size) in rev-vdW-DF2, 0.14 (23%) in r²SCAN+rVV10, 0.10 (17%) in optB88-vdW and 0.08 (14%) in RPBE. Ours end where one more molecule binds by under 30 kT, partly at assumed temperatures, and Cl's and Br's were 56% and 31% too dense in rev-vdW-DF2, though slow sticking may limit the measured ones. Against 2 measured falls of binding with coverage on Ru, the mean absolute error was 0.18 eV (41% of the mean size) in rev-vdW-DF2, 0.15 (34%) in r²SCAN+rVV10, 0.18 (40%) in optB88-vdW and 0.07 (16%) in RPBE. So rev-vdW-DF2 met our pass mark (20% in the layers, and 0.2 eV and 50% in the falls). No measured case was of a large ligand, or on Mo or a compound.", "For 42 random fragments and faces, a search twice as long from another seed differed by 0.010 eV a copy on average over 216 counts (4% of their mean change with coverage), and 0.24 at worst, where no atom of the slab had moved by over 0.8 Å. Where one had, it was 0.037 eV a copy on average over 69 counts (11% of their mean change with coverage), and 0.23 at worst.", "In 54 random cases with no spin in the narrower cells, VASP's r²SCAN+rVV10 gave the changes in a copy's mean energy with coverage within 0.011 eV of this program's on average (2.4% of their mean size), and 0.05 eV at worst."], "search": "At each count the learned potential PET-MAD began 64 to 96 relaxations, of ordered and random arrangements and of changes to the lowest. Another learned potential also ranked the lowest, with short anneals. DFT relaxed up to 4 of each count, and a lower one may exist.", "reaction": "NH3(g) → NH2* + 0.5 H2(g)", "how_to_read": "A further copy's energy is the mean for those added since the row before. Structures have z from the clean slab's highest atom. Distances between copies leave out H. Only the last listed copy vibrates, with everything else still, and it needn't be a typical one.", "clean_face_in_rev-vdW-DF2": {"sides_Å": [[9.83, 0.0], [-3.28, 9.27]], "repeats_of_its_smallest_cell": 8, "work_function_eV": 5.0, "highest_atoms_Å": "Al 4.92 6.95 -2.12; Al 0.00 6.95 -2.12; Al 3.28 4.64 -2.12; Al 6.56 2.32 -2.12; Al -1.64 4.64 -2.12; Al 1.64 2.32 -2.12; Al 1.64 9.27 -2.12; Al -3.28 9.27 -2.12; Co 5.74 4.64 -2.14; Co 0.82 4.64 -2.14; Co 4.10 2.32 -2.14; Co 4.10 9.27 -2.14; Co -0.82 2.32 -2.14; Co -0.82 9.27 -2.14; Co 2.46 6.95 -2.14; Co -2.46 6.95 -2.14; Al 6.56 5.80 0.00; Al 1.64 5.79 0.00; Al 4.92 3.48 0.00; Al 8.19 1.16 0.00; Al 0.00 3.48 0.00; Al 3.28 1.16 0.00; Al 3.28 8.11 0.00; Al -1.64 8.11 0.00; Co 4.10 5.80 -0.20; Co -0.82 5.80 -0.20; Co 2.46 3.48 -0.20; Co 5.74 1.16 -0.20; Co 7.37 3.48 -0.20; Co 0.82 1.16 -0.20; Co 0.82 8.11 -0.20; Co 5.73 8.11 -0.20"}, "layers": [{"copies": 1, "per_nm²": 1.1, "each_further_copy_eV": {"rev-vdW-DF2": -0.62, "r²SCAN+rVV10": -0.73, "optB88-vdW": -0.66, "RPBE": -0.11, "range": "0.62 eV, 117% of their mean size (0.11 eV without RPBE)", "signs": "agree"}, "in_rev-vdW-DF2": {"copies_by_their_bonds": {"N to 1 Al and 1 Co": 1}, "bonds_to_the_slab_Å": {"N–Al": "1.94", "N–Co": "2.00"}, "mean_bader_charge_e": -0.66, "work_function_eV": 4.56, "largest_move_of_a_slab_atom_Å": 0.14, "the_last_copy's_wavenumbers_cm-1": "166 326 471 600 660 720 1519 3336 3413", "structure_Å": "N 3.63 3.57 1.51; H 3.54 4.42 2.06; H 3.52 2.78 2.15"}}, {"copies": 4, "per_nm²": 4.4, "each_further_copy_eV": {"rev-vdW-DF2": -0.55, "r²SCAN+rVV10": -0.66, "optB88-vdW": -0.59, "RPBE": 0.0, "range": "0.66 eV, 147% of their mean size (0.11 eV without RPBE)", "signs": "too near zero to tell"}, "mean_of_all_copies_eV": {"rev-vdW-DF2": -0.57, "r²SCAN+rVV10": -0.68, "optB88-vdW": -0.61, "RPBE": -0.03}, "in_rev-vdW-DF2": {"copies_by_their_bonds": {"N to 1 Al and 1 Co": 4}, "bonds_to_the_slab_Å": {"N–Al": "1.94 to 1.95", "N–Co": "2.02"}, "to_the_nearest_other_copy_Å": "3.05", "mean_bader_charge_e": -0.69, "work_function_eV": 3.58, "largest_move_of_a_slab_atom_Å": 0.19, "the_last_copy's_wavenumbers_cm-1": "211 313 449 619 700 720 1505 3324 3413", "structure_Å": "N 0.35 5.98 1.47; H 0.29 5.19 2.13; H 0.28 6.84 2.02; N 5.26 5.98 1.47; H 5.21 5.19 2.13; H 5.20 6.84 2.02; N 3.59 3.43 1.50; H 3.40 4.26 2.07; H 3.51 2.61 2.10; N 8.51 3.43 1.50; H 8.31 4.26 2.07; H 8.43 2.61 2.10"}}, {"copies": 6, "per_nm²": 6.6, "each_further_copy_eV": {"rev-vdW-DF2": -0.48, "r²SCAN+rVV10": -0.58, "optB88-vdW": -0.54, "RPBE": 0.04, "range": "0.62 eV, 151% of their mean size (0.10 eV without RPBE)", "signs": "differ, but only by RPBE's"}, "mean_of_all_copies_eV": {"rev-vdW-DF2": -0.54, "r²SCAN+rVV10": -0.65, "optB88-vdW": -0.58, "RPBE": -0.01}, "in_rev-vdW-DF2": {"copies_by_their_bonds": {"N to 1 Al and 1 Co": 6}, "bonds_to_the_slab_Å": {"N–Al": "1.94 to 1.96", "N–Co": "2.03 to 2.04"}, "to_the_nearest_other_copy_Å": "3.03 to 4.15", "mean_bader_charge_e": -0.7, "work_function_eV": 3.04, "largest_move_of_a_slab_atom_Å": 0.24, "the_last_copy's_wavenumbers_cm-1": "167 296 452 559 639 653 1499 3325 3416", "structure_Å": "N 0.34 5.99 1.48; H 0.30 5.19 2.12; H 0.23 6.84 2.03; N 5.26 5.99 1.48; H 5.21 5.19 2.12; H 5.14 6.84 2.03; N 3.60 3.44 1.49; H 3.40 4.26 2.07; H 3.55 2.61 2.09; N 8.52 3.44 1.49; H 8.31 4.26 2.07; H 8.46 2.61 2.09; N 1.13 0.09 1.50; H 0.30 -0.06 2.08; H 1.86 0.48 2.11; N 6.05 0.09 1.51; H 5.22 -0.06 2.08; H 6.78 0.48 2.11"}}, {"copies": 8, "per_nm²": 8.8, "each_further_copy_eV": {"rev-vdW-DF2": -0.41, "r²SCAN+rVV10": -0.48, "optB88-vdW": -0.44, "RPBE": 0.21, "range": "0.69 eV, 179% of their mean size (0.07 eV without RPBE)", "signs": "differ, but only by RPBE's"}, "mean_of_all_copies_eV": {"rev-vdW-DF2": -0.51, "r²SCAN+rVV10": -0.6, "optB88-vdW": -0.55, "RPBE": 0.05}, "in_rev-vdW-DF2": {"copies_by_their_bonds": {"N to 1 Al and 1 Co": 8}, "bonds_to_the_slab_Å": {"N–Al": "1.97", "N–Co": "2.05"}, "to_the_nearest_other_copy_Å": "3.45", "mean_bader_charge_e": -0.7, "work_function_eV": 2.68, "largest_move_of_a_slab_atom_Å": 0.08, "the_last_copy's_wavenumbers_cm-1": "195 277 434 616 659 703 1483 3290 3391", "structure_Å": "N 0.43 5.85 1.47; H 0.32 6.70 2.03; H 0.42 5.03 2.09; N 6.98 1.21 1.47; H 6.87 2.06 2.03; H 6.98 0.40 2.09; N 6.98 8.17 1.47; H 6.87 9.01 2.04; H 6.98 7.35 2.09; N 3.70 3.53 1.47; H 3.59 4.38 2.03; H 3.70 2.72 2.09; N 0.46 2.35 1.47; H 1.29 2.53 2.03; H -0.31 2.07 2.09; N 3.73 6.99 1.47; H 4.57 7.16 2.03; H 2.96 6.71 2.09; N 7.01 4.67 1.47; H 7.85 4.85 2.03; H 6.24 4.39 2.09; N 3.73 0.03 1.47; H 4.57 0.21 2.03; H 2.97 -0.24 2.09"}}, {"copies": 9, "per_nm²": 9.9, "each_further_copy_eV": {"rev-vdW-DF2": 0.5, "r²SCAN+rVV10": 0.28, "optB88-vdW": 0.5, "RPBE": 1.17, "range": "0.89 eV, 145% of their mean size (0.22 eV without RPBE)", "signs": "agree"}, "mean_of_all_copies_eV": {"rev-vdW-DF2": -0.4, "r²SCAN+rVV10": -0.51, "optB88-vdW": -0.43, "RPBE": 0.17}, "in_rev-vdW-DF2": {"copies_by_their_bonds": {"N to 1 Al and 1 Co": 8, "N to 2 Co": 1}, "bonds_to_the_slab_Å": {"N–Al": "1.91 to 2.00", "N–Co": "1.94 to 2.08"}, "to_the_nearest_other_copy_Å": "2.74 to 3.21", "mean_bader_charge_e": -0.67, "work_function_eV": 2.59, "moment_of_the_cell_μB": 0.71, "largest_move_of_a_slab_atom_Å": 0.39, "the_last_copy_is_bonded": "N to 1 Al and 1 Co", "the_last_copy's_wavenumbers_cm-1": "215 338 468 584 684 773 1497 3297 3382", "structure_Å": "N 5.29 2.31 1.44; H 6.13 2.48 2.01; H 4.53 1.99 2.05; N 0.28 5.87 1.43; H 0.09 6.74 1.94; H 0.11 5.08 2.06; N 8.47 3.45 1.45; H 8.21 4.26 2.03; H 8.40 2.61 2.02; N 5.42 5.75 1.54; H 5.40 4.90 2.13; H 5.23 6.56 2.13; N 2.04 8.29 1.40; H 1.96 7.50 2.05; H 1.92 9.16 1.93; N 2.92 4.47 1.44; H 3.61 4.04 2.06; H 2.21 4.92 2.04; N 2.08 1.33 1.46; H 1.98 2.20 1.98; H 2.10 0.53 2.11; N 7.22 7.98 1.49; H 7.14 8.71 2.21; H 7.24 7.07 1.97; N 8.25 0.28 1.52; H 8.97 0.47 2.23; H 7.40 -0.02 2.00"}}, {"copies": 10, "per_nm²": 11.0, "each_further_copy_eV": {"rev-vdW-DF2": 0.56, "r²SCAN+rVV10": 0.74, "optB88-vdW": 0.4, "RPBE": 1.14, "range": "0.74 eV, 104% of their mean size (0.34 eV without RPBE)", "signs": "agree"}, "mean_of_all_copies_eV": {"rev-vdW-DF2": -0.3, "r²SCAN+rVV10": -0.38, "optB88-vdW": -0.35, "RPBE": 0.27}, "in_rev-vdW-DF2": {"copies_by_their_bonds": {"N to 1 Al and 1 Co": 8, "N to 2 Al": 1, "N to 1 Co": 1}, "bonds_to_the_slab_Å": {"N–Al": "1.89 to 2.03", "N–Co": "1.98 to 2.08"}, "to_the_nearest_other_copy_Å": "2.74 to 3.05", "mean_bader_charge_e": -0.69, "work_function_eV": 2.75, "moment_of_the_cell_μB": 1.32, "largest_move_of_a_slab_atom_Å": 0.76, "the_last_copy_is_bonded": "N to 1 Co", "the_last_copy's_wavenumbers_cm-1": "258 280 391 439 695 750 1525 3299 3373", "structure_Å": "N 1.90 8.02 1.45; H 1.63 8.83 2.02; H 1.76 7.17 2.01; N -1.16 7.00 1.41; H -0.30 7.17 1.94; H -1.90 6.73 2.06; N 6.91 4.64 1.40; H 7.73 4.82 1.98; H 6.14 4.32 2.01; N 8.92 -0.35 1.67; H 9.83 -0.27 2.15; H 8.30 -0.88 2.29; N 9.30 2.67 1.79; H 8.64 3.16 2.40; H 10.01 2.24 2.39; N 3.99 3.29 1.42; H 4.03 2.44 2.00; H 3.98 4.15 2.00; N 6.55 1.36 1.62; H 6.37 0.61 2.29; H 6.34 2.25 2.08; N 1.70 4.81 1.47; H 2.48 4.99 2.12; H 0.88 4.52 2.00; N 2.13 1.01 1.45; H 2.07 1.81 2.08; H 2.14 0.14 2.01; N 4.23 6.02 1.79; H 3.68 6.79 2.19; H 5.18 6.19 2.14"}}, {"copies": 12, "per_nm²": 13.2, "each_further_copy_eV": {"rev-vdW-DF2": 1.04, "r²SCAN+rVV10": 0.6, "optB88-vdW": 1.18, "RPBE": 2.09, "range": "1.49 eV, 121% of their mean size (0.58 eV without RPBE)", "signs": "agree"}, "mean_of_all_copies_eV": {"rev-vdW-DF2": -0.08, "r²SCAN+rVV10": -0.22, "optB88-vdW": -0.09, "RPBE": 0.57}, "in_rev-vdW-DF2": {"copies_by_their_bonds": {"N to 1 Al and 1 Co": 8, "N to 2 Al and 2 Co": 2, "N to 2 Co": 2}, "bonds_to_the_slab_Å": {"N–Al": "1.94 to 2.34", "N–Co": "1.94 to 2.07"}, "to_the_nearest_other_copy_Å": "2.81 to 2.86", "mean_bader_charge_e": -0.64, "work_function_eV": 2.16, "largest_move_of_a_slab_atom_Å": 0.25, "the_last_copy_is_bonded": "N to 2 Co", "the_last_copy's_wavenumbers_cm-1": "299 392 468 735 739 797 1493 3237 3299", "structure_Å": "N 9.83 0.00 1.12; H 10.40 -0.57 1.76; H 9.27 0.57 1.76; N 3.28 4.64 1.12; H 3.84 4.06 1.76; H 2.71 5.21 1.76; N 6.69 4.69 1.45; H 7.40 4.69 2.18; H 5.82 4.39 1.92; N 6.42 -0.05 1.45; H 5.69 -0.06 2.18; H 7.27 0.25 1.93; N -1.53 7.05 1.41; H -0.79 7.17 2.10; H -2.33 6.64 1.90; N 1.52 6.86 1.41; H 2.32 7.27 1.90; H 0.78 6.74 2.10; N -0.14 4.59 1.45; H -0.86 4.58 2.18; H 0.72 4.88 1.93; N 0.13 9.32 1.45; H 0.85 9.33 2.18; H -0.73 9.03 1.92; N 8.08 2.22 1.41; H 8.88 2.63 1.90; H 7.34 2.10 2.10; N 5.03 2.41 1.41; H 5.77 2.53 2.10; H 4.23 2.00 1.90; N 1.64 2.32 1.46; H 2.25 1.77 2.07; H 1.02 2.88 2.07; N 4.92 6.95 1.46; H 5.53 6.40 2.07; H 4.30 7.51 2.07"}}, {"copies": 13, "per_nm²": 14.3, "mean_of_all_copies_eV": {"rev-vdW-DF2": 0.01, "r²SCAN+rVV10": -0.04, "optB88-vdW": -0.05, "RPBE": 0.58}, "in_rev-vdW-DF2": {"copies_by_their_bonds": {"N to 1 Al and 1 Co": 8, "N to 1 Al": 4, "N to 1 Al and 2 Co": 1}, "bonds_to_the_slab_Å": {"N–Al": "1.88 to 2.45", "N–Co": "1.92 to 2.06"}, "to_the_nearest_other_copy_Å": "2.68 to 2.91", "mean_bader_charge_e": -0.68, "work_function_eV": 3.17, "moment_of_the_cell_μB": 1.6, "largest_move_of_a_slab_atom_Å": 1.57, "the_last_copy_is_bonded": "N to 1 Al and 1 Co", "the_last_copy's_wavenumbers_cm-1": "248 408 561 654 899 960 1532 3107 3272", "structure_Å": "N 1.21 6.06 2.26; H 1.23 6.96 2.75; H 1.33 5.35 2.99; N -1.34 7.16 1.35; H -2.14 6.81 1.90; H -0.48 6.90 1.86; N 4.09 2.10 3.10; H 3.98 2.98 3.60; H 3.96 1.37 3.80; N 3.63 7.07 1.42; H 2.82 6.73 1.95; H 4.46 6.71 1.91; N -0.74 4.47 1.30; H -1.63 4.21 1.73; H -0.16 4.99 1.99; N 6.14 3.50 1.32; H 6.16 2.82 2.07; H 5.99 4.40 1.80; N 5.64 8.96 1.53; H 4.93 8.39 2.01; H 6.51 8.91 2.06; N 3.39 4.38 1.37; H 2.77 4.88 2.02; H 4.18 4.05 1.93; N -1.05 2.16 3.06; H -1.31 1.58 3.86; H -1.09 3.13 3.35; N 6.17 6.02 2.24; H 6.02 6.92 2.70; H 6.77 5.50 2.89; N 3.83 -0.13 1.43; H 3.10 -0.67 1.91; H 4.67 -0.22 2.01; N 6.46 0.81 1.64; H 5.79 1.30 2.27; H 6.51 -0.15 2.01; N 1.44 1.23 1.77; H 0.81 1.82 2.35; H 1.45 0.32 2.25"}}, {"copies": 14, "per_nm²": 15.4, "mean_of_all_copies_eV": {"rev-vdW-DF2": 0.21, "r²SCAN+rVV10": 0.15, "optB88-vdW": 0.18, "RPBE": 0.83}, "in_rev-vdW-DF2": {"copies_by_their_bonds": {"N to 1 Al and 1 Co": 6, "N to 1 Al": 4, "N to 2 Al and 1 Co": 2, "N to 1 Al and 2 Co": 2}, "bonds_to_the_slab_Å": {"N–Al": "1.89 to 2.45", "N–Co": "1.91 to 1.98"}, "to_the_nearest_other_copy_Å": "2.55 to 2.73", "mean_bader_charge_e": -0.65, "work_function_eV": 2.93, "moment_of_the_cell_μB": 0.86, "largest_move_of_a_slab_atom_Å": 0.86, "the_last_copy_is_bonded": "N to 1 Al and 1 Co", "the_last_copy's_wavenumbers_cm-1": "315 470 527 743 807 1070 1500 2616 3332", "structure_Å": "N -0.32 1.58 1.43; H -0.61 2.44 1.91; H 0.20 1.07 2.16; N -1.09 8.57 2.63; H -1.78 8.47 3.38; H -0.16 8.42 3.03; N 4.52 2.87 2.55; H 3.69 2.42 2.94; H 5.21 2.95 3.30; N 4.51 0.15 1.22; H 4.02 0.80 1.84; H 5.11 -0.41 1.85; N 2.82 4.67 1.24; H 3.38 4.17 1.96; H 2.05 5.12 1.75; N 0.16 4.02 2.18; H 0.33 4.95 2.56; H 0.68 3.38 2.80; N 6.39 8.12 1.50; H 5.96 8.90 2.00; H 6.26 7.29 2.07; N 0.96 6.75 1.26; H 1.66 7.13 1.92; H 0.08 6.57 1.73; N 5.25 5.62 1.54; H 4.82 6.47 1.93; H 5.10 4.88 2.23; N 6.97 0.79 1.43; H 6.50 1.35 2.14; H 7.24 -0.08 1.88; N 6.91 3.47 1.54; H 7.43 2.77 2.07; H 6.97 4.33 2.08; N -1.78 5.96 1.46; H -1.70 6.68 2.20; H -1.38 5.10 1.87; N 3.31 7.55 2.27; H 3.46 8.13 3.10; H 3.26 6.59 2.63; N 2.26 1.66 1.25; H 2.20 0.93 2.02; H 2.03 2.58 1.63"}}], "denser_layers": "With 15 copies PET-MAD's relaxations left no such layer: two copies came within bonding distance (32 starts). DFT didn't try that count. So the last row is where the search ended, and a real layer may saturate before or after it.", "lower_structures": ["In rev-vdW-DF2, with 13 in the cell, a start in which two copies came within bonding distance ended 1.32 eV a cell lower, so that layer is at best metastable.", "In rev-vdW-DF2, with 14 in the cell, a start in which two copies came within bonding distance ended 5.57 eV a cell lower, so that layer is at best metastable."], "whether_the_methods_agree_on_further_copies": {"margin_eV": 0.05, "on_each_member's_sign": {"agree": 4, "disagree": 1, "too_close_to_tell": 2}, "on_each_pair's_order": {"agree": 18, "disagree": 2, "too_close_to_tell": 1}}, "doubts": ["Some of these results are doubtful; see the notes after them."], "notes_on_the_results": {"doubts": ["The layer of 6 had the program's warning on its electronic state: unconfirmed nonmagnetic state.", "The layer of 9 has a moment, but r²SCAN+rVV10 would make the whole slab a magnet. So that method ran without spin, and its energy includes rev-vdW-DF2's change with spin, of -0.01 eV.", "The layer of 10 has a moment, but r²SCAN+rVV10 would make the whole slab a magnet. So that method ran without spin, and its energy includes rev-vdW-DF2's change with spin, of -0.03 eV.", "The layer of 13 has a moment, but r²SCAN+rVV10 would make the whole slab a magnet. So that method ran without spin, and its energy includes rev-vdW-DF2's change with spin, of -0.02 eV.", "The layer of 14 has a moment, but r²SCAN+rVV10 would make the whole slab a magnet. So that method ran without spin, and its energy includes rev-vdW-DF2's change with spin, of -0.00 eV.", "With 13, 14 in the cell, atoms of the slab move by up to 1.6 Å, which the listed structures don't show. So those energies include a lifting of atoms or a rebuilding of the face, which wasn't searched for itself. They can lie several eV a cell above the lowest, so no further copy's energy is listed between such a row and the next."]}, "run_times": ["a search for a fragment's layers with the learned potential PET-MAD (112 atoms): 3,145 s on 16 vCPUs (AMD EPYC).", "anneals by molecular dynamics, and relaxations with a learned potential, and not DFT, 9 runs (67 to 106 atoms): 80 to 118 s each on one shared H100.", "relaxations with a learned potential, and not DFT, 9 runs (67 to 106 atoms): 1 to 2 s each on one shared H100.", "rev-vdW-DF2 relaxation of a slab in our DFT code, 37 runs (64 to 106 atoms): 17 to 524 s each on 16 vCPUs (AMD EPYC).", "rev-vdW-DF2 single point on a slab in our DFT code, with a search for lower electronic states, 15 runs (64 to 106 atoms): 11 to 1,392 s each on 16 vCPUs (AMD EPYC, Intel Xeon).", "r²SCAN+rVV10 single point on a slab in our DFT code, with a search for lower electronic states, 10 runs (64 to 106 atoms): 62 to 135 s each on 16 vCPUs (AMD EPYC).", "optB88-vdW single point on a slab in our DFT code, with a search for lower electronic states, 8 runs (64 to 100 atoms): 23 to 560 s each on 16 vCPUs (AMD EPYC).", "RPBE single point on a slab in our DFT code, with a search for lower electronic states, 8 runs (64 to 100 atoms): 15 to 787 s each on 16 vCPUs (AMD EPYC).", "rev-vdW-DF2 force constants of an adsorbate by finite differences in our DFT code, 9 runs (67 to 106 atoms): 203 to 321 s each on 16 vCPUs (AMD EPYC).", "optB88-vdW single point on a slab in our DFT code, with a search for lower electronic states, 2 runs (103 to 106 atoms): 137 to 649 s each on 32 vCPUs (AMD EPYC, Intel Xeon).", "RPBE single point on a slab in our DFT code, with a search for lower electronic states, 2 runs (103 to 106 atoms): 184 to 354 s each on 32 vCPUs (AMD EPYC)."]}